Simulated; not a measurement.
{"formula": "CsLaTe4", "space_group": "P4/nbm", "property": "electric field gradients and quadrupole couplings", "method": {"name": "r²SCAN+rVV10", "program": "dft", "known_error": "In our tests on 74 crystals, 83 quadrupole couplings of various elements lay typically 10% from the measured ones, and within 25% four times in five, though small ones can be far off."}, "notes": ["The gradients are for atoms at rest. Vzz is the tensor's principal value of largest size. A coupling is the size of eQVzz/h, for the isotope's tabulated quadrupole moment Q (Stone, IAEA, INDC(NDS)-0833, 2021).", "Spin–orbit coupling is left out, which can move the gradients at and beside Te. In our tests it moved some heavy elements' by next to nothing, and Bi's in Bi₂Se₃ by over half.", "The remaining notes are on the crystal's structure and ground state.", "Without spin–orbit coupling, a narrow gap in r²SCAN+rVV10 of a compound of Sb, Te, Hg or Tl can be too wide as well as too narrow."], "values": {"sites": {"Cs": {"Vzz_1e21_V_per_m2": -5.25, "asymmetry": 0.0, "isotope": "133Cs", "quadrupole_coupling_size_MHz": 0.436, "highest_NQR_line_MHz": 0.093}, "La": {"Vzz_1e21_V_per_m2": 2.01, "asymmetry": 0.0, "Vzz_axis": "along c", "isotope": "139La", "quadrupole_coupling_size_MHz": 10.0, "highest_NQR_line_MHz": 2.15}, "Te": {"Vzz_1e21_V_per_m2": 73.8, "asymmetry": 0.13}}}, "structure": {"origin_choice": 2, "cell": {"a": 7.017, "c": 9.541}, "sites": [["Cs", "2a", 0.25, 0.25, 0], ["La", "2b", 0.25, 0.25, 0.5], ["Te", "8m", 0.1093, 0.8907, 0.2969]], "relaxed_in": "r²SCAN+rVV10", "starting_structure": "a calculated one from the Alexandria database"}, "ground_state": {"method": "r²SCAN+rVV10", "program": "dft", "energy_above_hull_meV_per_atom": 0, "magnetic_order": "none"}, "run_times": {"this_property": ["r²SCAN+rVV10 single point with electric field gradients (12 atoms, 96 k-points): 30 s on 4 vCPUs (Intel Xeon)."]}}